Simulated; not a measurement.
{"formula": "NiRhNbO6", "space_group": "P4_2nm", "property": "infrared spectrum", "method": {"name": "r²SCAN+U (U = 2.4 eV on Ni), from the harmonic vibrations at Γ and the Born charges, with those charges from Berry phases, and with the electronic permittivity in HSE06", "program": "dft", "known_error": "In our tests of r²SCAN on 200 measured infrared and Raman lines of 41 crystals, half of the frequencies were within 1.6% and nine in ten within 7%, soft ones worst, but no intensity was compared with a measurement; none of those tests was on a magnet."}, "notes": ["In our tests HSE06's electronic permittivity was 5% below the measured one in MnO, and 7 to 25% below PBEsol+U's in four oxides.", "By symmetry, the optical modes are 3B1 + 9B2, seen in Raman spectra alone; 8A1 + 14E, seen in both Raman and infrared spectra; and 3A2, seen in neither.", "Only a few kinds of bond are examined in naming a mode's motion, so it may also stretch others.", "The lines are at their harmonic, transverse frequencies. Stability away from Γ wasn't calculated. Intensities are areas, averaged over directions and for a mole of the formula as it's written. A relative one has the largest as 100, and is null where symmetry forbids the line. Brackets give the direction of the field that is absorbed. Only the main shares of the kinetic energy are given.", "The remaining notes are on the crystal's structure and ground state.", "r²SCAN+U can choose the wrong magnetic order, or give one to a crystal that really has none."], "caution": "The crystal's structure or ground state is in some doubt; see the notes after the results.", "structure": {"cell": {"a": 4.615, "c": 9.117}, "sites": [["Ni", "2a", 0, 0, 0], ["Rh", "2a", 0, 0, 0.3346], ["Nb", "2a", 0, 0, 0.6653], ["O", "4c", 0.1947, 0.1947, 0.5015], ["O", "4c", 0.1969, 0.1969, 0.1721], ["O", "4c", 0.2075, 0.2075, 0.8285]], "relaxed_in": "r²SCAN+U (U = 2.4 eV on Ni)", "starting_structure": "a calculated one from the Alexandria database"}, "values": {"infrared_active_lines": 22, "strongest_line_cm-1": 522, "its_intensity_km_per_mol": 4824, "total_intensity_km_per_mol": 21608, "highest_polar_longitudinal_frequency_cm-1": 798, "lines": [{"frequency_cm-1": 59, "symmetry": "E (⊥ c)", "relative_intensity": 12, "raman_active": true, "kinetic_energy": "Nb 70%, Rh 20%"}, {"frequency_cm-1": 122, "symmetry": "B1", "relative_intensity": null, "raman_active": true, "kinetic_energy": "O 100%"}, {"frequency_cm-1": 149, "symmetry": "B2", "relative_intensity": null, "raman_active": true, "kinetic_energy": "Nb 41%, Rh 31%, Ni 18%"}, {"frequency_cm-1": 163, "symmetry": "E (⊥ c)", "relative_intensity": 8, "raman_active": true, "kinetic_energy": "Ni 34%, Rh 32%, O 24%"}, {"frequency_cm-1": 170, "symmetry": "A1 (∥ c)", "relative_intensity": 36, "raman_active": true, "kinetic_energy": "Nb 68%, O 21%"}, {"frequency_cm-1": 193, "symmetry": "E (⊥ c)", "relative_intensity": 44, "raman_active": true, "kinetic_energy": "Nb 42%, O 27%, Ni 24%"}, {"frequency_cm-1": 206, "symmetry": "A2", "relative_intensity": null, "raman_active": false, "kinetic_energy": "O 100%"}, {"frequency_cm-1": 213, "symmetry": "B2", "relative_intensity": null, "raman_active": true, "kinetic_energy": "Nb 47%, Rh 24%, O 22%"}, {"frequency_cm-1": 231, "symmetry": "E (⊥ c)", "relative_intensity": 12, "raman_active": true, "kinetic_energy": "Ni 50%, O 19%, Nb 18%"}, {"frequency_cm-1": 253, "symmetry": "E (⊥ c)", "relative_intensity": 22, "raman_active": true, "kinetic_energy": "O 58%, Ni 32%"}, {"frequency_cm-1": 258, "symmetry": "B2", "relative_intensity": null, "raman_active": true, "kinetic_energy": "Ni 69%, Rh 19%"}, {"frequency_cm-1": 267, "symmetry": "A2", "relative_intensity": null, "raman_active": false, "kinetic_energy": "O 100%"}, {"frequency_cm-1": 277, "symmetry": "A1 (∥ c)", "relative_intensity": 0, "raman_active": true, "kinetic_energy": "Ni 76%, Rh 21%"}, {"frequency_cm-1": 293, "symmetry": "E (⊥ c)", "relative_intensity": 10, "raman_active": true, "kinetic_energy": "O 42%, Rh 26%, Ni 21%"}, {"frequency_cm-1": 315, "symmetry": "E (⊥ c)", "relative_intensity": 0, "raman_active": true, "kinetic_energy": "O 83%"}, {"frequency_cm-1": 325, "symmetry": "E (⊥ c)", "relative_intensity": 41, "raman_active": true, "kinetic_energy": "O 61%, Rh 23%"}, {"frequency_cm-1": 335, "symmetry": "B1", "relative_intensity": null, "raman_active": true, "kinetic_energy": "O 100%"}, {"frequency_cm-1": 390, "symmetry": "B1", "relative_intensity": null, "raman_active": true, "kinetic_energy": "O 100%"}, {"frequency_cm-1": 404, "symmetry": "A2", "relative_intensity": null, "raman_active": false, "kinetic_energy": "O 100%"}, {"frequency_cm-1": 409, "symmetry": "E (⊥ c)", "relative_intensity": 3, "raman_active": true, "kinetic_energy": "O 91%", "motion": "stretches Nb–O"}, {"frequency_cm-1": 410, "symmetry": "A1 (∥ c)", "relative_intensity": 66, "raman_active": true, "kinetic_energy": "O 68%, Rh 28%"}, {"frequency_cm-1": 429, "symmetry": "E (⊥ c)", "relative_intensity": 0, "raman_active": true, "kinetic_energy": "O 92%"}, {"frequency_cm-1": 448, "symmetry": "B2", "relative_intensity": null, "raman_active": true, "kinetic_energy": "O 97%"}, {"frequency_cm-1": 455, "symmetry": "E (⊥ c)", "relative_intensity": 6, "raman_active": true, "kinetic_energy": "O 89%"}, {"frequency_cm-1": 465, "symmetry": "A1 (∥ c)", "relative_intensity": 8, "raman_active": true, "kinetic_energy": "O 87%"}, {"frequency_cm-1": 474, "symmetry": "B2", "relative_intensity": null, "raman_active": true, "kinetic_energy": "O 90%"}, {"frequency_cm-1": 522, "symmetry": "E (⊥ c)", "relative_intensity": 100, "raman_active": true, "kinetic_energy": "O 93%", "motion": "stretches Rh–O"}, {"frequency_cm-1": 526, "symmetry": "A1 (∥ c)", "relative_intensity": 13, "raman_active": true, "kinetic_energy": "O 98%", "motion": "stretches Rh–O"}, {"frequency_cm-1": 559, "symmetry": "B2", "relative_intensity": null, "raman_active": true, "kinetic_energy": "O 98%", "motion": "stretches Rh–O and Nb–O"}, {"frequency_cm-1": 571, "symmetry": "E (⊥ c)", "relative_intensity": 48, "raman_active": true, "kinetic_energy": "O 99%", "motion": "stretches Rh–O and Nb–O"}, {"frequency_cm-1": 596, "symmetry": "A1 (∥ c)", "relative_intensity": 0, "raman_active": true, "kinetic_energy": "O 100%", "motion": "stretches Rh–O and Nb–O"}, {"frequency_cm-1": 609, "symmetry": "B2", "relative_intensity": null, "raman_active": true, "kinetic_energy": "O 87%", "motion": "stretches Rh–O"}, {"frequency_cm-1": 615, "symmetry": "E (⊥ c)", "relative_intensity": 5, "raman_active": true, "kinetic_energy": "O 89%", "motion": "stretches Nb–O and Rh–O"}, {"frequency_cm-1": 617, "symmetry": "A1 (∥ c)", "relative_intensity": 11, "raman_active": true, "kinetic_energy": "O 95%", "motion": "stretches Nb–O and Rh–O"}, {"frequency_cm-1": 660, "symmetry": "B2", "relative_intensity": null, "raman_active": true, "kinetic_energy": "O 87%", "motion": "stretches Nb–O"}, {"frequency_cm-1": 789, "symmetry": "A1 (∥ c)", "relative_intensity": 2, "raman_active": true, "kinetic_energy": "O 100%", "motion": "stretches Nb–O and Rh–O"}, {"frequency_cm-1": 797, "symmetry": "B2", "relative_intensity": null, "raman_active": true, "kinetic_energy": "O 98%", "motion": "stretches Nb–O and Rh–O"}]}, "ground_state": {"method": "r²SCAN+U", "program": "dft", "energy_above_hull_meV_per_atom": 89, "magnetic_order": "antiferromagnetic"}, "notes_on_the_results": {"notes": ["The Born charges, as means over directions and each element's atoms, are 2.10 for Ni, 7.64 for Rh, 9.80 for Nb and −3.26 for O. A line's dipole needn't follow from the mean Born charges, since their principal values run from 4.91 to 10.49 for Rh and from −7.40 to −1.35 for O.", "The remaining notes are on the crystal's structure and ground state.", "The crystal has moments on Rh, which has no U, and in our tests on such compounds the gap in r²SCAN+U was typically a third of HSE06's.", "The ground state leaves out spin–orbit coupling, which is strong on Rh, and can change or remove the moments, and with them the order and any gap."]}, "run_times": {"this_property": ["r²SCAN+U finite-difference Γ-point phonons with their ground state (36 atoms, 100 k-points, spin-polarised): 17 min on 16 vCPUs (AMD EPYC).", "r²SCAN+U single point with Berry-phase polarisation, 22 runs (36 atoms, 6×6×6 k-mesh, spin-polarised): 26 s to 4.2 min each on 16 vCPUs, summing to 57 min.", "HSE06 single point (36 atoms, 32 k-points, spin-polarised): 11 min on 16 vCPUs (AMD EPYC).", "HSE06 DFPT permittivity and Born charges with their ground state (36 atoms, 32 k-points, further k-points of its own for the field's response, spin-polarised): 17 min on 32 vCPUs (AMD EPYC).", "Together these used 31 vCPU-hours."]}}